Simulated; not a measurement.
{"formula": "SrEuZn2O2S2", "space_group": "P3m1", "property": "band gap", "method": {"name": "HSE06, without phonons or spin–orbit coupling", "program": "our DFT code", "known_error": "In our tests on three rock-salt chalcogenides of divalent europium, HSE06's gap was 1 to 1.5 eV narrower than the measured one, and we have no test on its other compounds."}, "notes": ["The least direct gap is taken within one spin.", "With divalent europium this gap depends on the code: VASP's is usually about 0.3 eV narrower than our DFT code's.", "HSE06 with spin–orbit coupling isn't set up here for magnets.", "The remaining notes are on the crystal's structure and ground state.", "r²SCAN can make the volume of a compound of divalent Eu 5% too small.", "Going by its formulas, the lowest mixture of competing phases holds more trivalent Eu than the crystal does. r²SCAN binds that ion too weakly, and so puts the crystal too low against that mixture, by up to about 50 meV per atom.", "r²SCAN can choose the wrong magnetic order in a metal."], "caution": "The crystal's structure or ground state is in some doubt; see the notes after the results.", "structure": {"cell": {"a": 3.897, "c": 11.497}, "sites": [["Sr", "1a", 0, 0, 0], ["Eu", "1b", "1/3", "2/3", 0.5033], ["Zn", "1c", "2/3", "1/3", 0.2719], ["Zn", "1c", "2/3", "1/3", 0.7677], ["O", "1c", "2/3", "1/3", 0.4371], ["O", "1c", "2/3", "1/3", 0.9321], ["S", "1a", 0, 0, 0.6944], ["S", "1b", "1/3", "2/3", 0.1998]], "relaxed_in": "r²SCAN", "starting_structure": "a calculated one from the Open Quantum Materials Database"}, "values": {"band_gap_eV": 0.98, "gap_type": "indirect", "valence_top_at": "K", "conduction_bottom_at": "Γ", "least_direct_gap_eV": 1.24, "least_direct_gap_at": "Γ", "band_gap_with_spin_orbit_eV": null}, "ground_state": {"method": "r²SCAN", "program": "our DFT code", "energy_above_hull_meV_per_atom": 11, "band_gap_eV": 0.0, "magnetic_order": "ferromagnetic", "kind_of_order_is_decided_in_this_method": false}, "notes_on_the_results": {"notes": ["Both edges belong to the majority spin.", "The structure was relaxed as a metal's, since r²SCAN leaves it no gap.", "The remaining notes are on the crystal's structure and ground state.", "The magnetic order is undecided, since the lowest states are too close to rank with confidence.", "r²SCAN puts europium's filled 4f states too high, which often closes a gap, and then makes its magnetic order unreliable. In that functional the crystal's electrons nearly fill whole bands, so the real one may well be a semiconductor."]}, "run_times": {"this_property": ["Our DFT code, HSE06 single point with band energies (8 atoms, 144 k-points, bands at 4 k-points, spin-polarised): 2.2 min on 16 vCPUs (Intel Xeon).", "Our DFT code, PBEsol+U single point (8 atoms, 36 k-points, spin-polarised): 8 s on 4 vCPUs (Intel Xeon).", "Our DFT code, HSE06 single point (8 atoms, 144 k-points, spin-polarised): 36 s on 16 vCPUs (Intel Xeon).", "Together these used 45 vCPU-minutes."]}}